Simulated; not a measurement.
{"formula": "La4O3N2", "space_group": "C2/m", "property": "refractive index and optical absorption", "method": {"name": "r²SCAN by independent particles, moved to HSE06's gap, without excitons, local fields, phonons or spin–orbit coupling", "program": "dft", "known_error": "In our tests on 54 crystals with direct gaps over 1.2 eV, it missed the refractive index measured below the gap by 3% on average, while Abbe numbers were about a quarter too high, and absorption near the edge was often only half the measured."}, "notes": ["r²SCAN misplaces the f levels of La, so the transitions from or to them are unreliable.", "The onsets share the error of HSE06's gap. In our tests on 150 semiconductors to which it gave 1 to 4 eV, HSE06 missed the measured gap by 0.3 eV on average, and was up to about 1 eV too narrow in ionic ones.", "Coordinates of k are in the reciprocal axes of the conventional cell.", "The remaining notes are on the crystal's structure and ground state.", "The gap in r²SCAN is typically 20 to 30% too narrow, by our tests."], "structure": {"cell": {"a": 12.205, "b": 3.696, "c": 9.392, "beta": 124.7}, "sites": [["La", "4i", 0.2506, 0, 0.336], ["La", "4i", 0.4189, 0, 0.1158], ["O", "2a", 0, 0, 0], ["O", "4i", 0.1888, 0, 0.83], ["N", "4i", 0.3603, 0, 0.6423]], "relaxed_in": "r²SCAN", "starting_structure": "a calculated one from the Alexandria database"}, "values": {"refractive_index_at_long_wavelengths": 2.25, "electronic_permittivity": 5.07, "refractive_index_at_589_nm": 2.36, "refractive_index_at_589_nm_by_polarisation": {"at 25° from a": 2.32, "at 60° from c": 2.37, "along b": 2.38}, "birefringence_at_long_wavelengths": 0.051, "birefringence_at_589_nm": 0.058, "abbe_number": null, "onset_of_direct_absorption_at_1_per_μm_eV": 3.26, "onset_above_band_gap_eV": 0.66, "onset_of_direct_absorption_at_10_per_μm_eV": 3.76, "direct_absorption_at_589_nm_per_μm": 0, "efficiency_of_an_ideal_solar_cell_0.5_μm_thick_by_direct_absorption_percent": 3.1}, "ground_state": {"method": "r²SCAN", "program": "dft", "energy_above_hull_meV_per_atom": 97, "magnetic_order": "none"}, "notes_on_the_results": {"notes": ["Every transition is moved up by 0.67 eV, which makes the least direct gap 2.73 eV, as in HSE06. The band gap in HSE06 is 2.60 eV, and without phonons nothing is absorbed between the two.", "The transition across r²SCAN's least direct gap, at a point near k = (0.88, 0, −0.36), is weak: its Kane energy 2|p|²/m is 0.03 eV, as a mean over polarisations. No transition at that point up to 3.0 eV higher has a mean Kane energy of 1 eV.", "Direct absorption that is under 1 per μm, but can still matter in a thick piece, begins at the least direct gap of 2.73 eV.", "Some polarisation reaches 1 per μm at 3.20 eV, and at 3.39 eV all of them do, a spread of 0.20 eV. The first polarisation lies along b and the last at 13° from a, 90° apart.", "Up to 10 eV, the mean ε₂, smoothed by 0.1 eV, has peaks of 5.5 at 4.9 eV and 6.0 at 8.4 eV.", "The mean index rises by 0.0906 from 656 to 486 nm, for an Abbe number of 15.0, which doesn't count, since the crystal absorbs at or near those wavelengths.", "Sunlight (AM1.5G) offers 5.0 mA/cm² above the band gap of 2.60 eV, of which a film 500 nm thick on a mirror, with no reflection at its front, absorbs 1.5 by direct transitions. With only the radiative loss of a perfect absorber with that gap, a film's efficiency would be 3.1%."]}, "run_times": {"this_property": ["HSE06 single point with band energies (9 atoms, 60 k-points, bands at 5 k-points): 18 s on 16 vCPUs (AMD EPYC).", "r²SCAN single point with independent-particle optics (9 atoms, 108 k-points, 119 bands, k·p interpolation between the k-points): 64 s on 4 vCPUs (AMD EPYC).", "r²SCAN single point with independent-particle optics (9 atoms, 108 k-points, 1 k-point for the optics, 63 empty bands): 15 s on 4 vCPUs (AMD EPYC).", "Together these used 10 vCPU-minutes."]}}